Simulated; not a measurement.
{"property": "core-level binding energies and their shifts (XPS)", "surface": "bare Ta(110)", "species": "SiCl4 (silicon tetrachloride), after a reaction on the surface. It is split into ClSi (bonded to the surface's Ta) and 3 × Cl (bonded to the surface's Ta). Within the adsorbate 3 Si–Cl bonds opened.", "structure_from": "r²SCAN+rVV10 in our DFT code relaxed it, after a search with a learned potential. That search was for the whole adsorbate and met this product on the way, so other products may lie lower, and the barrier to it wasn't calculated. In that functional it lies at -7.40 eV from the clean slab and the free adsorbate.", "series": ["Core levels of the products of the adsorption of the chlorosilanes on bare Ta(110), changing the number of Cl", "Core levels of the products of the adsorption of the compounds SiX4 on bare Ta(110), changing the ligands", "Core levels of the products of the adsorption of the compounds MCl4 on bare Ta(110), changing the central atom M", "Core levels of the products of the adsorption of SiCl4 on the close-packed faces of bare metals, changing the metal"], "slab": "The slab was cut from the bulk crystal, with 4 atomic layers. The lowest 2 are held at the bulk's places. Here its cell has 64 Ta, Si and 4 Cl in all, on 1.23 nm², which makes 0.81 of the added species per nm².", "definition": "A binding energy is the energy that takes one electron out of that atom's core shell, with the other electrons relaxed and the nuclei held, as in the main line of an X-ray photoelectron spectrum (XPS). It counts from the Fermi level. For a shift from a gas, the clean face's work function is added. A shift is this line less the other, so that a positive one is a higher binding energy. Its initial-state part is the change in the depth of the shell's Kohn–Sham level without a hole, and its final-state part is the rest, which is negative where the hole is better screened. Satellites, multiplets and vibrations are left out.", "method": "Plane-wave PAW DFT in VASP 6.6.1, in r²SCAN, RPBE and PBEsol, all on that one structure, with a cutoff of 450 eV, real-space projectors, Gaussian smearing of 0.15 eV, a shifted 3×3 mesh, and the Coulomb kernel cut off across the vacuum. The PAW files are Ta_pv, Si_GW and Cl_GW. Each energy is the difference of two self-consistent total energies, with and without the hole (ΔSCF). The hole is spherical and has no spin, and the rest of the core is frozen. The runs have no spin. The electron goes to the Fermi level. Our own classical correction, for a charge and its mirror image with the calculated dipole, takes out the repulsion of the hole's periodic images. Charges are Bader's, from critic2, and count the hole's own. They're only a rough guide to a shift, since a hole makes its atom's basin swell, and the border between two atoms of one element moves easily. So a species' gain of Bader electrons overstates what the hole draws from the slab, most of all where its atom is bonded to the surface. A bond here is a distance within about 0.4 Å of the sum of two covalent radii.", "scale": "The calculation gives only differences, so each functional is made to match one measured line of each element, which no shift depends on: Si 2p3/2 at 107.1 eV in SiH4 gas (our estimate from the 107.3 eV that Ozaki et al., 2016 give for Si 2p, which we take for the doublet's centre); Cl 2p3/2 at 207.39 eV in HCl gas (as given by Beach, 1985); Ta 4f7/2 at 21.6 eV from the Fermi level in tantalum (as given by the X-Ray Data Booklet).", "known_errors": "Our lab check was on faces of metals, clean and with atoms or small molecules. r²SCAN missed 19 measured shifts of the substrate's own top atoms by 0.07 eV on average, or 20% of their mean size (RPBE by 0.06 eV and PBEsol by 0.06 eV), and by 0.1 at most, and had the right sign in 15 of the 15 of 0.2 eV or more. It missed 34 binding energies by 0.20 eV on average, or 0.05% (RPBE by 0.26 eV and PBEsol by 0.27 eV), and by 0.7 at most. In a change of those from one species or surface to another it missed by 0.29 eV, or 23% of the changes' mean size. That met our own marks. It had no case like this one, with such a species on this sort of substrate, so these values' errors may be larger. On the molecules by which we chose the PAW files, r²SCAN's shifts differed on average from those of all-electron PySCF, whose whole core relaxes, by 0.18 eV for Si (7%; 6 molecules; 0.11 eV in the final-state part alone), 0.09 eV for Cl (3%; 7 molecules; 0.03 eV in the final-state part alone) and 0.19 eV for Ta (6%; 3 molecules; 0.07 eV in the final-state part alone). In tests on Al, Cu or Ru, a line moved by 0.02 eV on average and 0.07 at most with the holes twice as far apart, at the same coverage (6 holes, in PBEsol); by 0.01 eV on average and 0.02 at most with a finer k-mesh (6 holes, in PBEsol); by 0.04 eV on average and 0.14 at most with a cutoff of 600 eV and exact projectors (6 holes, in r²SCAN). At the top of a tall species the holes' distance moved one by 0.11 eV. No thicker slab of a metal was tested. No shift of a surface species from a free molecule was checked against measurements, and such a one also has the error of the face's vacuum level. The lines are for this coverage, and include the field of the species in the other cells. In three PBEsol tests outside metals, a quarter of the coverage moved a line by 0.14 to 0.37 eV, or 14 to 27% of the species' change to the vacuum level. A line also depends on its structure: bonds 0.02 Å shorter moved one molecule's Hf 4f by 0.22 eV.", "substrate": {"about": "Its own lines are of a hole in a supercell of 64 atoms of the bulk crystal, at the slab's calculated lattice. The scales' crystals have lattices of their own, so even a pure metal's line can differ a little from the one that sets its scale.", "binding_energy_eV": {"Ta 4f7/2": {"r²SCAN": 21.57, "RPBE": 21.57, "PBEsol": 21.57}}, "clean_face's_work_function_eV": {"r²SCAN": 4.89, "RPBE": 4.66, "PBEsol": 4.88}, "work_function_with_the_species_in_r²SCAN_eV": 4.78}, "lines": [{"line": "Si 2p3/2", "atom": "Si1", "which_is": "Si in ClSi, bonded to Cl, and to 4 Ta of the surface", "atoms_like_it_with_itself": 1, "bond_lengths_ang": {"Cl": [2.07], "surface Ta": [2.47, 2.48, 2.79, 2.86]}, "height_over_the_clean_face's_outermost_heavy_atom_ang": 1.8, "binding_energy_eV": {"r²SCAN": 98.9, "RPBE": 99.0, "PBEsol": 99.14}, "shifts": [{"from": "free SiCl4's Si bonded to 4 Cl", "eV": {"r²SCAN": -6.41, "RPBE": -6.25, "PBEsol": -5.96}, "initial-state_part_in_r²SCAN_eV": -2.92, "final-state_part_in_r²SCAN_eV": -3.49}], "in_r²SCAN": {"bader_charge_without_and_with_the_hole_e": [0.1, -0.41], "species'_gain_of_bader_electrons_with_the_hole": 1.28, "correction_for_the_hole's_images_already_included_eV": 0.0}}, {"line": "Cl 2p3/2", "atom": "Cl2", "which_is": "Cl, bonded to 3 Ta of the surface", "atoms_like_it_with_itself": 3, "bond_lengths_ang": {"surface Ta": [2.51, 2.54, 2.63]}, "height_over_the_clean_face's_outermost_heavy_atom_ang": 1.9, "binding_energy_eV": {"r²SCAN": 199.63, "RPBE": 199.67, "PBEsol": 199.69}, "shifts": [{"from": "free SiCl4's Cl bonded to Si", "eV": {"r²SCAN": -2.19, "RPBE": -2.27, "PBEsol": -2.12}, "initial-state_part_in_r²SCAN_eV": 0.96, "final-state_part_in_r²SCAN_eV": -3.15}], "in_r²SCAN": {"bader_charge_without_and_with_the_hole_e": [-0.7, -0.15], "species'_gain_of_bader_electrons_with_the_hole": 0.53, "range_of_the_like_atoms'_initial-state_shifts_from_this_one_eV": [-0.02, 0.11], "correction_for_the_hole's_images_already_included_eV": 0.0}}, {"line": "Cl 2p3/2", "atom": "Cl3", "which_is": "Cl in ClSi, bonded to Si", "atoms_like_it_with_itself": 1, "bond_lengths_ang": {"Si": [2.07]}, "height_over_the_clean_face's_outermost_heavy_atom_ang": 3.9, "binding_energy_eV": {"r²SCAN": 198.88, "RPBE": 198.92, "PBEsol": 198.91}, "shifts": [{"from": "free SiCl4's Cl bonded to Si", "eV": {"r²SCAN": -2.95, "RPBE": -3.02, "PBEsol": -2.9}, "initial-state_part_in_r²SCAN_eV": -0.44, "final-state_part_in_r²SCAN_eV": -2.51}], "in_r²SCAN": {"bader_charge_without_and_with_the_hole_e": [-0.76, -0.08], "species'_gain_of_bader_electrons_with_the_hole": 0.84, "correction_for_the_hole's_images_already_included_eV": -0.07}}, {"line": "Ta 4f7/2", "atom": "Ta4", "which_is": "surface Ta bonded to 10 Ta, and to Si and Cl of the species", "atoms_like_it_with_itself": 2, "bond_lengths_ang": {"Ta": "2.78 to 3.52", "species Si": [2.47], "species Cl": [2.55]}, "height_over_the_clean_face's_outermost_heavy_atom_ang": 0.1, "binding_energy_eV": {"r²SCAN": 21.89, "RPBE": 21.87, "PBEsol": 21.86}, "shifts": [{"from": "the substrate's own line", "eV": {"r²SCAN": 0.33, "RPBE": 0.3, "PBEsol": 0.29}, "initial-state_part_in_r²SCAN_eV": 0.31, "final-state_part_in_r²SCAN_eV": 0.02}], "in_r²SCAN": {"bader_charge_without_and_with_the_hole_e": [0.23, -0.53], "correction_for_the_hole's_images_already_included_eV": 0.0}}, {"line": "Ta 4f7/2", "atom": "Ta5", "which_is": "surface Ta bonded to 10 Ta, and to Cl and Si of the species", "atoms_like_it_with_itself": 1, "bond_lengths_ang": {"Ta": "2.82 to 3.39", "species Cl": [2.64], "species Si": [2.79]}, "height_over_the_clean_face's_outermost_heavy_atom_ang": 0.1, "binding_energy_eV": {"r²SCAN": 22.2, "RPBE": 22.16, "PBEsol": 22.16}, "shifts": [{"from": "the substrate's own line", "eV": {"r²SCAN": 0.63, "RPBE": 0.59, "PBEsol": 0.59}, "initial-state_part_in_r²SCAN_eV": 0.71, "final-state_part_in_r²SCAN_eV": -0.08}], "in_r²SCAN": {"bader_charge_without_and_with_the_hole_e": [0.33, -0.4], "correction_for_the_hole's_images_already_included_eV": 0.0}}, {"line": "Ta 4f7/2", "atom": "Ta6", "which_is": "surface Ta bonded to 10 Ta, and to Cl of the species", "atoms_like_it_with_itself": 6, "bond_lengths_ang": {"Ta": "2.74 to 3.44", "species Cl": [2.54]}, "height_over_the_clean_face's_outermost_heavy_atom_ang": 0.1, "binding_energy_eV": {"r²SCAN": 22.03, "RPBE": 22.0, "PBEsol": 22.0}, "shifts": [{"from": "the substrate's own line", "eV": {"r²SCAN": 0.46, "RPBE": 0.43, "PBEsol": 0.44}, "initial-state_part_in_r²SCAN_eV": 0.53, "final-state_part_in_r²SCAN_eV": -0.07}], "in_r²SCAN": {"bader_charge_without_and_with_the_hole_e": [0.06, -0.62], "range_of_the_like_atoms'_initial-state_shifts_from_this_one_eV": [-0.06, 0.14], "correction_for_the_hole's_images_already_included_eV": 0.0}}, {"line": "Ta 4f7/2", "atom": "Ta7", "which_is": "surface Ta bonded to 10 Ta, and to Si of the species", "atoms_like_it_with_itself": 1, "bond_lengths_ang": {"Ta": "2.82 to 3.35", "species Si": [2.86]}, "height_over_the_clean_face's_outermost_heavy_atom_ang": 0.1, "binding_energy_eV": {"r²SCAN": 22.08, "RPBE": 22.05, "PBEsol": 22.05}, "shifts": [{"from": "the substrate's own line", "eV": {"r²SCAN": 0.51, "RPBE": 0.48, "PBEsol": 0.49}, "initial-state_part_in_r²SCAN_eV": 0.62, "final-state_part_in_r²SCAN_eV": -0.11}], "in_r²SCAN": {"bader_charge_without_and_with_the_hole_e": [0.13, -0.61], "correction_for_the_hole's_images_already_included_eV": 0.0}}], "agreement_of_the_functionals": {"shifts_whose_sign_they_agree_on": 7, "shifts_whose_sign_they_disagree_on": 0, "their_mean_span": "0.12 eV, or 6% of the shifts' mean size"}, "clean_face's_top_atoms'_binding_energies_in_r²SCAN_eV": ["Ta bonded to 10 Ta, 0.0 Å deep: 21.91", "Ta bonded to 14 Ta, 2.2 Å deep: 21.58"], "structure": {"about": "In Å, with z along the outward normal. The atoms with lines are numbered, and the rest of the species and the slab's nearest atoms follow.", "cell_ang": [[11.41, 0.0, 0.0], [-3.803, 10.757, 0.0], [0.0, 0.0, 21.0]], "atoms": ["Si1 0.00 0.00 0.00", "Cl2 1.53 3.14 0.07", "Cl3 0.02 0.02 2.07", "Ta4 -1.01 -1.45 -1.74", "Ta5 -1.82 1.25 -1.70", "Ta6 -2.79 4.09 -1.75", "Ta7 1.85 -1.28 -1.75", "Cl -1.54 -3.16 0.08", "Cl -3.41 2.42 0.06", "Ta 0.99 1.44 -1.75", "Ta -2.94 -4.14 -1.75", "Ta 2.92 4.17 -1.76", "Ta -4.79 1.28 -1.75", "Ta 0.05 -4.10 -1.79", "Ta -0.04 4.13 -1.81", "Ta -1.92 -2.71 -4.04", "Ta -1.91 5.39 -4.07", "Ta 2.84 0.01 -4.06", "Ta 0.95 -2.69 -4.05", "Ta -3.81 2.69 -4.01", "Ta -2.85 0.00 -4.05", "Ta -0.97 2.70 -4.03", "Ta -3.88 -1.32 -1.87", "Ta 4.74 -1.31 -1.80", "Ta 0.00 0.00 -4.06", "Ta 2.82 -4.02 -1.80", "Ta -5.72 4.03 -1.87", "Ta 3.86 1.31 -1.84", "Ta -4.75 5.37 -4.06", "Ta 3.79 -2.67 -4.04"]}, "run_times": ["the ground state of a slab in VASP, in PBEsol and then RPBE and then r²SCAN (69 atoms): 2,749 s on 16 vCPUs (Intel Xeon).", "a core hole of a slab in VASP, in PBEsol and then RPBE and then r²SCAN, 7 runs (69 atoms): 1,622 to 2,990 s each on 16 vCPUs (AMD EPYC, Intel Xeon)."]}